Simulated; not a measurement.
{"formula": "Te", "space_group": "P6_3mc", "property": "band gap", "method": {"name": "HSE06, without phonons or spin–orbit coupling, but for the values that name the coupling", "program": "dft", "known_error": "In our tests on 27 semiconductors to which it gave under 1 eV, HSE06 missed the measured gap by 0.2 eV on average."}, "notes": ["The change that spin–orbit coupling makes to the gap is from HSE06 made self-consistent with it.", "The gap with the coupling is the one to compare with measurement.", "In our tests on 16 gaps under 4 eV, HSE06 with the coupling was 0.2 eV narrower than measured on average, and it can be 1 eV narrower in an ionic crystal.", "The remaining notes are on the crystal's structure and ground state.", "The ground state's two gaps alone don't show whether spin–orbit coupling has inverted the bands."], "caution": "Some of these results are doubtful; see the notes after them.", "values": {"band_gap_eV": 0.37, "gap_type": "direct", "valence_top_at": "Γ", "conduction_bottom_at": "Γ", "least_direct_gap_eV": 0.37, "band_gap_with_spin_orbit_eV": 0.18, "gap_type_with_spin_orbit": "indirect, but nearly direct", "least_direct_gap_with_spin_orbit_eV": 0.21}, "measured": ["Measured on Te (trigonal): band gap 0.33 eV (thermal gap).", "Measured on Te (trigonal, P3121): band gap 0.32 eV (quoted from earlier literature).", "Measured on Te (hexagonal): band gap 0.32 eV (300 K, direct).", "Measured on Te (P3121): band gap 0.33 eV (0 K).", "Measured on Te (P3121): band gap 0.33 eV."], "structure": {"cell": {"a": 4.198, "c": 13.204}, "sites": [["Te", "2a", 0, 0, 0], ["Te", "2b", "1/3", "2/3", 0.1394], ["Te", "2b", "1/3", "2/3", 0.7784]], "relaxed_in": "r²SCAN+rVV10", "starting_structure": "a calculated one from the Open Quantum Materials Database"}, "ground_state": {"method": "r²SCAN+rVV10", "program": "dft", "energy_above_hull_meV_per_atom": 82, "band_gap_eV": 0.25, "band_gap_with_spin_orbit_eV": 0.17, "magnetic_order": "none"}, "notes_on_the_results": {"notes": ["In so narrow a gap the coupling may have inverted the bands, which this calculation doesn't check.", "The remaining notes are on the crystal's structure and ground state.", "The crystal's relaxation began in space group Cmc2_1 with 6 atoms in the primitive cell, and ended within 0.03 Å of the higher symmetry of space group P6_3mc.", "The crystal lies 82 meV per atom above another structure of this formula, a measured one (COD 9008580) in space group P3_221, whose strongest bonds, judged by their lengths, form chains."]}, "run_times": {"this_property": ["HSE06 single point with band energies, 10 runs (6 atoms): from 23 s (30 k-points, bands at 7 k-points) to 2.1 min (96 k-points, bands at 6 k-points) on 16 vCPUs (Intel Xeon), summing to 8.1 min.", "HSE06+SOC single point with band energies, 9 runs (6 atoms, 54 k-points): from 5.4 min (bands at 10 k-points) to 22 min (bands at 21 k-points) on 16 vCPUs, summing to 95 min.", "Together these used 27 vCPU-hours."]}}